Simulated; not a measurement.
{"series": "A metal's adatom takes a ligand from the terrace and desorbs (the element that it takes: F; the atoms of that element that it already has: 2; its other ligands, which are O atoms: 1; the atoms of that element on the cell's terrace: 4)", "what_changes": "the metal and its face", "about": "These values are gathered from the members' own records, and the series may have further members that aren't given here. A pair of members is compared in the methods that have both. The methods disagree on it if two put it in opposite orders, each by more than any stated margin, and it's otherwise too close to tell if one is within that margin. Signs are counted likewise. A percentage is null where the mean size is within the margin. Agreement between methods doesn't show that they're right.", "quantities": [{"quantity": "the barrier to the ligand's uptake, from the lowest earlier minimum, in eV", "methods_and_checks": ["Plane-wave PAW DFT on slabs in the DFT code, with no zero-point terms. A learned potential proposed the structures, r²SCAN+rVV10 converged them, and any other method is a single point on those. This sort of step hasn't been checked against measurements. In a related check of 14 measured bonds of H, O, Cl and I atoms to metals, r²SCAN+rVV10 overbound by a mean 12% (28% in the four with a halogen), where RPBE erred by 5%. RPBE has no dispersion term, so can put a state that dispersion binds, as it does a large adsorbed molecule, far too high. The methods' agreement is therefore also counted without it. Each member's path starts from just one arrangement. So a difference of several tenths of an eV, or as much as a barrier itself, may only reflect the side from which the ligand comes, or a missed path."], "members": [{"member": "Mo on Mo(110)", "note": "Its own record lists a doubt. It counts from a form of the surface 0.23 eV below the prepared one. The barrier counts from before a move of 2.5 Å to the path's start, whose own saddle wasn't located. Its path ends 0.40 eV above the lowest adsorbed product found. ", "r²SCAN+rVV10": 0.71, "rev-vdW-DF2": 0.65, "RPBE": 0.66}, {"member": "Nb on Nb(110)", "note": "Its own record lists a doubt. It counts from a form of the surface 0.19 eV below the prepared one. Its path ends 0.37 eV above the lowest adsorbed product found.", "r²SCAN+rVV10": 0.69, "rev-vdW-DF2": 0.61, "RPBE": 0.74}, {"member": "Ru on Ru(0001)", "note": "Another ligand's bond also changes on the way, so the path isn't that of this uptake alone."}, {"member": "Ta on Ta(110)", "note": "Its own record lists a doubt. It counts from a form of the surface 0.41 eV below the prepared one. Its path ends 0.37 eV above the lowest adsorbed product found.", "r²SCAN+rVV10": 0.88, "rev-vdW-DF2": 0.75, "RPBE": 0.69}, {"member": "W on W(110)", "note": "Its own record lists a doubt. It counts from a form of the surface 0.16 eV below the prepared one. Its path ends 0.77 eV above the lowest adsorbed product found.", "r²SCAN+rVV10": 0.8, "rev-vdW-DF2": 0.71, "RPBE": 0.55}], "agreement": {"margin": 0.03, "all methods but RPBE": {"on_each_member's_sign": {"agree": 4, "disagree": 0}, "on_each_pair's_order": {"agree": 5, "disagree": 0, "too_close_to_tell": 1}}, "all methods": {"on_each_member's_sign": {"agree": 4, "disagree": 0}, "on_each_pair's_order": {"agree": 1, "disagree": 4, "too_close_to_tell": 1}}, "rev-vdW-DF2 against r²SCAN+rVV10": {"on_each_member's_sign": {"agree": 4, "disagree": 0}, "on_each_pair's_order": {"agree": 5, "disagree": 0, "too_close_to_tell": 1}, "mean_difference": -0.09, "mean_absolute_difference_as_percent_of_the_mean_size": 11.7, "mean_absolute_difference_in_changes_between_members_as_percent_of_their_mean_size": 33.3}, "RPBE against r²SCAN+rVV10": {"on_each_member's_sign": {"agree": 4, "disagree": 0}, "on_each_pair's_order": {"agree": 1, "disagree": 3, "too_close_to_tell": 2}, "mean_difference": -0.11, "mean_absolute_difference_as_percent_of_the_mean_size": 17.5, "mean_absolute_difference_in_changes_between_members_as_percent_of_their_mean_size": 157.6}}}, {"quantity": "the reaction energy of the ligand's uptake, to the lowest adsorbed product found, in eV", "methods_and_checks": ["Plane-wave PAW DFT on slabs in the DFT code, with no zero-point terms. A learned potential proposed the structures, r²SCAN+rVV10 converged them, and any other method is a single point on those. This sort of step hasn't been checked against measurements. In a related check of 14 measured bonds of H, O, Cl and I atoms to metals, r²SCAN+rVV10 overbound by a mean 12% (28% in the four with a halogen), where RPBE erred by 5%. RPBE has no dispersion term, so can put a state that dispersion binds, as it does a large adsorbed molecule, far too high. The methods' agreement is therefore also counted without it."], "members": [{"member": "Mo on Mo(110)", "note": "Its own record lists a doubt. It counts from a form of the surface 0.23 eV below the prepared one.", "r²SCAN+rVV10": 0.2, "rev-vdW-DF2": 0.13, "RPBE": 0.1}, {"member": "Nb on Nb(110)", "note": "Its own record lists a doubt. It counts from a form of the surface 0.19 eV below the prepared one.", "r²SCAN+rVV10": 0.28, "rev-vdW-DF2": 0.23}, {"member": "Ru on Ru(0001)", "note": "Its own record lists a doubt.", "r²SCAN+rVV10": 0.12, "rev-vdW-DF2": 0.25, "RPBE": 0.4}, {"member": "Ta on Ta(110)", "note": "Its own record lists a doubt. It counts from a form of the surface 0.41 eV below the prepared one.", "r²SCAN+rVV10": 0.47, "rev-vdW-DF2": 0.3, "RPBE": 0.31}, {"member": "W on W(110)", "note": "Its own record lists a doubt. It counts from a form of the surface 0.16 eV below the prepared one.", "r²SCAN+rVV10": -0.03, "rev-vdW-DF2": -0.01, "RPBE": -0.04}]}, {"quantity": "the desorption energy of the lowest adsorbed product found, in eV", "methods_and_checks": ["Plane-wave PAW DFT on slabs in the DFT code, with no zero-point terms. A learned potential proposed the structures, r²SCAN+rVV10 converged them, and any other method is a single point on those. This sort of step hasn't been checked against measurements. In a related check of 14 measured bonds of H, O, Cl and I atoms to metals, r²SCAN+rVV10 overbound by a mean 12% (28% in the four with a halogen), where RPBE erred by 5%. RPBE has no dispersion term, so can put a state that dispersion binds, as it does a large adsorbed molecule, far too high. The methods' agreement is therefore also counted without it."], "members": [{"member": "Mo on Mo(110)", "note": "Its own record lists a doubt.", "r²SCAN+rVV10": 4.8, "rev-vdW-DF2": 4.38, "RPBE": 2.83}, {"member": "Nb on Nb(110)", "note": "Its own record lists a doubt.", "r²SCAN+rVV10": 3.81, "rev-vdW-DF2": 3.14, "RPBE": 1.62}, {"member": "Ru on Ru(0001)", "note": "Its own record lists a doubt.", "r²SCAN+rVV10": 4.92, "rev-vdW-DF2": 4.31, "RPBE": 2.52}, {"member": "Ta on Ta(110)", "note": "Its own record lists a doubt.", "r²SCAN+rVV10": 3.86, "rev-vdW-DF2": 3.23, "RPBE": 2.01}, {"member": "W on W(110)", "note": "Its own record lists a doubt.", "r²SCAN+rVV10": 5.21, "rev-vdW-DF2": 4.67, "RPBE": 3.31}], "agreement": {"margin": 0.03, "all methods but RPBE": {"on_each_member's_sign": {"agree": 5, "disagree": 0}, "on_each_pair's_order": {"agree": 9, "disagree": 1}}, "all methods": {"on_each_member's_sign": {"agree": 5, "disagree": 0}, "on_each_pair's_order": {"agree": 9, "disagree": 1}}, "rev-vdW-DF2 against r²SCAN+rVV10": {"on_each_member's_sign": {"agree": 5, "disagree": 0}, "on_each_pair's_order": {"agree": 9, "disagree": 1}, "mean_difference": -0.574, "mean_absolute_difference_as_percent_of_the_mean_size": 12.7, "mean_absolute_difference_in_changes_between_members_as_percent_of_their_mean_size": 15.3}, "RPBE against r²SCAN+rVV10": {"on_each_member's_sign": {"agree": 5, "disagree": 0}, "on_each_pair's_order": {"agree": 9, "disagree": 1}, "mean_difference": -2.06, "mean_absolute_difference_as_percent_of_the_mean_size": 45.6, "mean_absolute_difference_in_changes_between_members_as_percent_of_their_mean_size": 36.0}}}, {"quantity": "the reaction energy, to the product in the gas, in eV", "methods_and_checks": ["Plane-wave PAW DFT on slabs in the DFT code, with no zero-point terms. A learned potential proposed the structures, r²SCAN+rVV10 converged them, and any other method is a single point on those. This sort of step hasn't been checked against measurements. In a related check of 14 measured bonds of H, O, Cl and I atoms to metals, r²SCAN+rVV10 overbound by a mean 12% (28% in the four with a halogen), where RPBE erred by 5%. RPBE has no dispersion term, so can put a state that dispersion binds, as it does a large adsorbed molecule, far too high. The methods' agreement is therefore also counted without it."], "members": [{"member": "Mo on Mo(110)", "note": "Its own record lists a doubt. It counts from a form of the surface 0.23 eV below the prepared one.", "r²SCAN+rVV10": 5.0, "rev-vdW-DF2": 4.52, "RPBE": 2.93}, {"member": "Nb on Nb(110)", "note": "Its own record lists a doubt. It counts from a form of the surface 0.19 eV below the prepared one.", "r²SCAN+rVV10": 4.09, "rev-vdW-DF2": 3.37, "RPBE": 2.03}, {"member": "Ru on Ru(0001)", "note": "Its own record lists a doubt.", "r²SCAN+rVV10": 5.04, "rev-vdW-DF2": 4.55, "RPBE": 2.92}, {"member": "Ta on Ta(110)", "note": "Its own record lists a doubt. It counts from a form of the surface 0.41 eV below the prepared one.", "r²SCAN+rVV10": 4.33, "rev-vdW-DF2": 3.53, "RPBE": 2.32}, {"member": "W on W(110)", "note": "Its own record lists a doubt. It counts from a form of the surface 0.16 eV below the prepared one.", "r²SCAN+rVV10": 5.18, "rev-vdW-DF2": 4.65, "RPBE": 3.27}], "agreement": {"margin": 0.03, "all methods but RPBE": {"on_each_member's_sign": {"agree": 5, "disagree": 0}, "on_each_pair's_order": {"agree": 9, "disagree": 0, "too_close_to_tell": 1}}, "all methods": {"on_each_member's_sign": {"agree": 5, "disagree": 0}, "on_each_pair's_order": {"agree": 9, "disagree": 0, "too_close_to_tell": 1}}, "rev-vdW-DF2 against r²SCAN+rVV10": {"on_each_member's_sign": {"agree": 5, "disagree": 0}, "on_each_pair's_order": {"agree": 9, "disagree": 0, "too_close_to_tell": 1}, "mean_difference": -0.604, "mean_absolute_difference_as_percent_of_the_mean_size": 12.8, "mean_absolute_difference_in_changes_between_members_as_percent_of_their_mean_size": 30.1}, "RPBE against r²SCAN+rVV10": {"on_each_member's_sign": {"agree": 5, "disagree": 0}, "on_each_pair's_order": {"agree": 9, "disagree": 0, "too_close_to_tell": 1}, "mean_difference": -2.03, "mean_absolute_difference_as_percent_of_the_mean_size": 43.0, "mean_absolute_difference_in_changes_between_members_as_percent_of_their_mean_size": 16.6}}}]}